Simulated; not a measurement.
{"material": "Fm-3m Co₂MnGa(110) on Fd-3m LaPt₂(110)", "family": "joints between two conductors", "design": {"substrate": "LaPt2", "film": "Co2MnGa", "fit": 1}, "method": "One abrupt interface between two stoichiometric slabs in vacuum, at 0 K, with the film strained to the substrate. Indices are on the axes of each space group's standard setting. Each crystal was relaxed beforehand in r²SCAN+rVV10 in VASP. The learned potential PET-MAD ranked its faces and endings, and with D3 chose the arrangement, and but for magnetic metals and some other magnets set the film's thinning and inner displacements and each slab's far face, which DFT holds as they are. r²SCAN+rVV10 in our DFT code (PAW, 480 eV, dipole correction) relaxed up to 6 Å on each side of the interface, and the same atoms of each slab alone, for up to three pairs of endings. The values are those of the pair with the highest work of separation less the cost of its two cuts, which is the potential's less what the bare slabs gain in DFT.", "check_against_measurements": {"summary": "The works were compared with published values for 30 pairs. The 6 pairs of solid elements, whose values rest on estimated surface energies, were 0.27 J/m² off (root mean square), but the 24 of a metal on a carbide, nitride or boride, mostly measured as liquid drops and then raised by 28% (the median by which the solid metals' calculated surface energies exceed their liquids' measured surface tensions), were 1.3 J/m² too high on average, and their differences hardly beat predicting none (1.15 against 1.26 J/m²). The work functions of 41 faces, nearly all of elements, were 0.31 eV off, and 0.11 eV too low on average. Works between other compounds, and the distance, are unchecked. About a fifth of the library was added after this comparison: most of its magnets, ordered alloys and semimetals, every crystal of over 24 atoms, and those with Pr, Nd or a noble gas.", "properties": {"work of separation": {"bar": "missed, with an error in a change of 1.18 J/m², against a bar of 0.45 and 1.44 for predicting no change", "least_change_taken_as_resolved": "1.45 J/m²"}, "contact potential": {"bar": "missed, with an error in a change of 0.41 eV, against a bar of 0.30 and 0.82 for predicting no change", "least_change_taken_as_resolved": "0.45 eV"}}}, "warnings": ["r²SCAN often makes a magnetic metal's moments too large, as it may Co₂MnGa's.", "Nothing tests how far the two crystals would react in time, or whether this interface could be grown. Other faces, endings or oxygen contents can give very different values."], "caution": "Some of these results are doubtful; see the notes after them.", "substrate": {"formula": "LaPt2", "space_group": "Fd-3m", "lattice_lengths_A": [7.801, 7.801, 7.801], "face": "(110)", "cells_in_the_ending": 1, "outer_planes_before_relaxing": "Pt₂, La₂Pt₂ at 1.4 Å, Pt₂ at 2.8 Å", "on_the_relaxed_bare_face": "each element's outermost atom lies at a depth of 0.0 Å for La and 0.3 Å for Pt", "bare_work_function_eV": 3.38}, "film": {"formula": "Co2MnGa", "space_group": "Fm-3m", "lattice_lengths_A": [5.66, 5.66, 5.66], "face": "(110)", "cells_in_the_ending": 1, "outer_planes_before_relaxing": "Co₂MnGa, Co₂MnGa at 2.0 Å", "on_the_relaxed_bare_face": "each element's outermost atom lies at a depth of 0.0 Å for Co, 0.1 Å for Ga and 0.1 Å for Mn", "note": "The lattice lengths are the unstrained crystal's, and the bare levels the strained film's.", "bare_work_function_eV": 4.86}, "fit": "2 cells of Co₂MnGa(110) on 1 of LaPt₂(110), with [001] along [1-10], in 43.0 Å² and 78 atoms; the film is strained by −2.5% and −2.5% in the plane and +2.8% along its normal", "values": {"work_of_separation_J_per_m2": 3.17, "shortest_distance_across_A": 2.54, "contact_potential_eV": 1.48}, "standard_errors": {}, "definitions": {"work_of_separation_J_per_m2": "The energy to part the interface into two relaxed slabs, with the film still strained.", "shortest_distance_across_A": "The shortest distance between an atom of the substrate and one of the film.", "contact_potential_eV": "The film's work function less the substrate's, on the bare faces that join."}, "search": ["the learned potential PET-MAD, with D3's dispersion, relaxed 30 placings of 3 pairs of endings, and has a work of separation of 3.24 J/m² for this one", "LaPt₂ ends, before relaxing and in one cell of its face, in Pt₂, La₂Pt₂ at 1.4 Å, Pt₂ at 2.8 Å", "Co₂MnGa ends, before relaxing and in one cell of its face, in Co₂MnGa, Co₂MnGa at 2.0 Å", "the potential has no spin, and was given Ni in place of Co and Cr in place of Mn", "in the search, magnetic Co₂MnGa kept its bulk's structure throughout"], "other_endings": ["in the same DFT with LaPt₂ ending in Pt, La₂Pt₂ at 1.4 Å, Pt₂ at 2.8 Å (the cut goes through a plane of Pt₂, and leaves it partly filled, with Pt), which ranks 0.37 J/m² behind: contact potential +1.11 eV and work of separation 2.74 J/m², with a bare work function of 3.75 eV for LaPt₂ and Co–Pt nearest across (its joined cell's furthest atom, of Pt, moved 0.65 Å)", "in the same DFT with LaPt₂ ending in La₂Pt₂, Pt₂ at 1.4 Å, La₂Pt₂ at 2.8 Å, which ranks 0.58 J/m² behind: contact potential +2.12 eV and work of separation 2.59 J/m², with a bare work function of 2.74 eV for LaPt₂ and Mn–Pt nearest across (its joined cell's furthest atom, of Mn, moved 0.27 Å)"], "bonding": "shortest distance across 2.54 Å (Ga–Pt, the film's atom first); contacts within 1.17 times their covalent radii and 0.7 Å of both atoms' shortest: Ga–Pt 4.6 per nm² at 2.54 Å, Mn–Pt 4.6 per nm² at 2.54 Å, Co–Pt 9.3 per nm² at 2.63–2.69 Å, Co–La 4.6 per nm² at 3.01 Å", "magnetism": ["bulk Co₂MnGa is ferromagnetic, with 0.8 µB on Co and 3.0 µB on Mn and 4.4 µB for each formula unit, which came lowest from 10 collinear starts in VASP's r²SCAN before it was relaxed, by 36 meV for each magnetic atom; longer and non-collinear orders weren't tried, and the real crystal's may differ", "in our DFT code's spheres, which differ from VASP's, its magnetic atoms nearest the interface have 1.4 to 1.5 µB on Co and 3.2 µB on Mn, against 1.5 µB on Co and 3.4 µB on Mn at the bare face; inside the slab they have 0.8 to 0.9 µB on Co and 2.8 to 2.9 µB on Mn", "with spins started as in the bulk, the joined cell has 59.8 µB, and its parts 60.3"], "moments_of_the_structures_atoms_bohr_magnetons": [-0.0, -0.0, -0.0, -0.0, 0.0, 0.0, -0.0, -0.0, -0.0, -0.0, -0.0, -0.0, -0.0, -0.0, 0.0, 0.0, -0.01, -0.01, -0.01, -0.01, -0.0, 0.01, 0.01, 0.01, -0.04, -0.04, 0.01, 0.01, 0.05, 0.05, 1.42, 1.42, 3.34, -0.09, 1.03, 1.03, 2.92, -0.07, 0.87, 0.85, 2.85, -0.07, 0.89, 0.89, 2.79, -0.07, 1.06, 1.0, 2.99, -0.07, 1.5, 1.5, 3.15, -0.06, 1.42, 1.42, 3.34, -0.09, 1.02, 1.02, 2.92, -0.07, 0.85, 0.87, 2.86, -0.07, 0.84, 0.84, 2.79, -0.07, 1.0, 1.06, 2.97, -0.07, 1.44, 1.44, 3.15, -0.06], "structure": {"cell_A": [[5.516, 0.0, 0.0], [0.0, 7.801, 0.0], [0.0, 0.0, 38.4]], "symbols": "La La Pt Pt Pt Pt La La Pt Pt Pt Pt La La Pt Pt Pt Pt La La Pt Pt Pt Pt La La Pt Pt Pt Pt Co Co Mn Ga Co Co Mn Ga Co Co Mn Ga Co Co Mn Ga Co Co Mn Ga Co Co Mn Ga Co Co Mn Ga Co Co Mn Ga Co Co Mn Ga Co Co Mn Ga Co Co Mn Ga Co Co Mn Ga", "substrate_atoms": 30, "positions_from_the_learned_potential_A": [[0.0, 2.16, 6.85], [2.75, 7.6, 6.86], [4.14, 4.87, 7.36], [1.38, 4.88, 7.36], [2.76, 2.64, 8.01], [5.52, 7.11, 8.01], [2.76, 5.9, 9.81], [0.01, 3.84, 9.81], [1.39, 0.97, 9.66], [4.14, 0.98, 9.66], [0.0, 6.85, 11.08], [2.76, 2.9, 11.08], [0.0, 1.95, 12.46], [2.76, 0.0, 12.46], [4.14, 4.88, 12.46], [1.38, 4.88, 12.46], [2.76, 2.93, 13.84], [0.0, 6.83, 13.84], [2.76, 5.91, 15.27], [5.51, 3.83, 15.27], [1.38, 0.97, 15.2], [4.14, 0.97, 15.21], [0.01, 6.91, 16.57], [2.75, 2.83, 16.58], [5.5, 2.11, 18.38], [2.79, 7.65, 18.36], [4.14, 4.88, 17.81], [1.38, 4.88, 17.79], [2.7, 2.99, 19.24], [0.07, 6.77, 19.23], [0.0, 6.82, 31.55], [2.76, 6.82, 31.55], [4.14, 0.97, 31.55], [1.38, 0.97, 31.55], [2.76, 0.97, 29.49], [0.0, 0.97, 29.49], [1.38, 6.82, 29.49], [4.14, 6.82, 29.49], [0.0, 6.82, 27.44], [2.76, 6.82, 27.44], [4.14, 0.97, 27.44], [1.38, 0.97, 27.44], [2.76, 0.97, 25.38], [0.0, 0.97, 25.38], [1.38, 6.82, 25.38], [4.14, 6.82, 25.38], [0.0, 6.82, 23.32], [2.76, 6.82, 23.32], [4.14, 0.97, 23.32], [1.38, 0.97, 23.32], [2.76, 0.97, 21.26], [0.0, 0.97, 21.26], [1.38, 6.82, 21.26], [4.14, 6.82, 21.26], [0.0, 2.92, 31.55], [2.76, 2.92, 31.55], [4.14, 4.87, 31.55], [1.38, 4.87, 31.55], [2.76, 4.87, 29.49], [0.0, 4.87, 29.49], [1.38, 2.92, 29.49], [4.14, 2.92, 29.49], [0.0, 2.92, 27.44], [2.76, 2.92, 27.44], [4.14, 4.87, 27.44], [1.38, 4.87, 27.44], [2.76, 4.87, 25.38], [0.0, 4.87, 25.38], [1.38, 2.92, 25.38], [4.14, 2.92, 25.38], [0.0, 2.92, 23.32], [2.76, 2.92, 23.32], [4.14, 4.87, 23.32], [1.38, 4.87, 23.32], [2.76, 4.87, 21.26], [0.0, 4.87, 21.26], [1.38, 2.92, 21.26], [4.14, 2.92, 21.26]], "relaxed_positions_A": [[0.0, 2.16, 6.85], [2.75, 7.6, 6.86], [4.14, 4.87, 7.36], [1.38, 4.88, 7.36], [2.76, 2.64, 8.01], [5.52, 7.11, 8.01], [2.76, 5.9, 9.81], [0.01, 3.84, 9.81], [1.39, 0.97, 9.66], [4.14, 0.98, 9.66], [0.0, 6.85, 11.08], [2.76, 2.9, 11.08], [0.0, 1.95, 12.46], [2.76, 0.0, 12.46], [4.14, 4.88, 12.46], [1.38, 4.88, 12.46], [2.76, 2.93, 13.84], [0.0, 6.83, 13.84], [2.76, 5.91, 15.28], [5.51, 3.84, 15.28], [1.38, 0.98, 15.19], [4.14, 0.97, 15.19], [0.0, 6.89, 16.55], [2.76, 2.86, 16.55], [5.54, 2.08, 18.33], [2.74, 7.67, 18.32], [4.14, 4.87, 17.83], [1.38, 4.88, 17.87], [2.77, 2.95, 19.21], [-0.01, 6.8, 19.21], [0.0, 6.82, 31.44], [2.76, 6.82, 31.44], [4.14, 0.97, 31.44], [1.38, 0.97, 31.44], [2.76, 0.97, 29.38], [0.0, 0.97, 29.38], [1.38, 6.82, 29.38], [4.14, 6.82, 29.38], [0.0, 6.82, 27.32], [2.76, 6.82, 27.32], [4.14, 0.97, 27.32], [1.38, 0.97, 27.32], [2.75, 0.97, 25.29], [0.01, 0.98, 25.29], [1.38, 6.82, 25.3], [4.15, 6.82, 25.31], [0.01, 6.82, 23.27], [2.76, 6.82, 23.31], [4.14, 0.97, 23.27], [1.38, 0.97, 23.24], [2.87, 1.03, 21.1], [-0.11, 0.92, 21.1], [1.44, 6.88, 21.3], [4.06, 6.77, 21.3], [0.0, 2.92, 31.44], [2.76, 2.92, 31.44], [4.14, 4.87, 31.44], [1.38, 4.87, 31.44], [2.76, 4.87, 29.38], [0.0, 4.87, 29.38], [1.38, 2.92, 29.38], [4.14, 2.92, 29.38], [0.0, 2.92, 27.32], [2.76, 2.92, 27.32], [4.14, 4.87, 27.32], [1.38, 4.87, 27.32], [2.75, 4.88, 25.27], [0.01, 4.87, 25.27], [1.38, 2.93, 25.3], [4.13, 2.92, 25.31], [-0.0, 2.92, 23.31], [2.75, 2.92, 23.27], [4.14, 4.87, 23.2], [1.38, 4.87, 23.2], [2.72, 4.82, 21.06], [0.04, 4.93, 21.06], [1.32, 2.87, 21.3], [4.22, 2.98, 21.3]], "largest_force_eV_per_A": 0.05}, "notes_on_the_results": {"warnings": ["Alone, the slab of LaPt₂ has rearranged, moving an atom of La by 1.7 Å. Its bare levels are that slab's, and the work is measured against it."]}, "run_times": ["structure search with the learned potential PET-MAD and D3 (78 atoms): 130 s on 16 vCPUs (Intel Xeon).", "r²SCAN+rVV10 relaxation of a slab in our DFT code, 7 runs (30 to 78 atoms): 44 to 1,432 s each on 16 vCPUs (AMD EPYC).", "r²SCAN+rVV10 single point of a slab in our DFT code, 6 runs (30 to 78 atoms): 44 to 832 s each on 16 vCPUs (AMD EPYC, Intel Xeon).", "r²SCAN+rVV10 single point of a slab in our DFT code (30 atoms): 136 s on 16 vCPUs (AMD EPYC)."]}